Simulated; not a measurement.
{"formula": "CuInO2", "space_group": "R-3m", "property": "the optical frequencies, with the atoms that move in each", "method": {"name": "lattice dynamics at Γ, starting from the crystal as relaxed in rVV10", "program": "VASP 6.6.1", "run_in": "rVV10", "as_run": ["VASP calculated the vibrations at Γ from displacements in rVV10, for the relaxed crystal."], "in_general": "The harmonic frequencies at the zone centre of the primitive cell are calculated in the ground state's own method and magnetic order, for a metal or an insulator. They leave out the longitudinal shift, anharmonicity and the rest of the zone, so they can't show that a crystal is stable. Against 15 or more crystals' measurements, r²SCAN's and HSE06's highest frequency was typically 2 or 3% off, more if soft. Our DFT code gives the force constants, or VASP the forces on displaced atoms, from which our own scripts take them. The scripts impose the crystal's symmetry and the acoustic sum rule, and find the modes."}, "notes": ["VASP calculated the vibrations at Γ from displacements in rVV10, for the relaxed crystal."], "structure": {"cell": {"a": 3.366, "c": 17.561}, "sites": [["Cu", "3a", 0, 0, 0], ["In", "3b", 0, 0, 0.5], ["O", "6c", 0, 0, 0.1055]], "relaxed_in": "rVV10", "starting_structure": "a measured one from the Crystallography Open Database"}, "values": {"lowest_optical_vibration_at_Γ_in_cm⁻¹": 121, "highest_vibration_at_Γ_without_the_longitudinal_shift_in_cm⁻¹": 627}, "notes_on_the_results": {"notes": ["Optical vibrations at Γ in cm⁻¹, each with the element that has the largest share of its kinetic energy: 121 (×2, 68% Cu), 258 (47% Cu), 325 (×2, 100% O), 354 (×2, 84% O), 586 (76% O), 627 (100% O). In a polar crystal these are the transverse frequencies.", "Each element's frequency in cm⁻¹, if one of its atoms moved in every primitive cell, all in step, with the other atoms held, as a root mean square over sites and directions: Cu 211, In 162 and O 425. That leaves out the forces between an atom and its own copies, the nearest 3.4 Å away, so an atom that moved alone could be far faster. The root mean square of all the frequencies at Γ, with the three acoustic ones as zero, is 328 cm⁻¹."]}, "run_times": {"this_calculation": ["VASP, rVV10 forces in one displaced cell for Γ phonons, 4 runs (4 atoms, 864 k-points): 94 s to 1.8 min each on 16 vCPUs, summing to 6.7 min."]}}